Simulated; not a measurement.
{"formula": "Ba7SiO4(BO3)3Br", "space_group": "P6_3mc", "property": "electric field gradients and quadrupole couplings", "method": {"name": "r²SCAN", "program": "dft", "known_error": "In our tests on 74 crystals, 83 quadrupole couplings of various elements lay typically 10% from the measured ones, and within 25% four times in five, though small ones can be far off."}, "notes": ["The gradients are for atoms at rest. Vzz is the tensor's principal value of largest size. A coupling is the size of eQVzz/h, for the isotope's tabulated quadrupole moment Q (Stone, IAEA, INDC(NDS)-0833, 2021). A site's number counts its element's sites in the structure's order.", "The remaining notes are on the crystal's structure and ground state.", "The gap in r²SCAN is typically 20 to 30% too narrow, by our tests."], "caution": "Some of these results are doubtful; see the notes after them.", "values": {"sites": {"Ba1": {"Vzz_1e21_V_per_m2": -4.17, "asymmetry": 0.0, "isotope": "137Ba", "quadrupole_coupling_size_MHz": 23.8, "highest_NQR_line_MHz": 11.9}, "Ba2": {"Vzz_1e21_V_per_m2": -7.77, "asymmetry": 0.96, "isotope": "137Ba", "quadrupole_coupling_size_MHz": 44.3, "highest_NQR_line_MHz": 25.3}, "Ba3": {"Vzz_1e21_V_per_m2": -8.04, "asymmetry": 0.7, "isotope": "137Ba", "quadrupole_coupling_size_MHz": 45.9, "highest_NQR_line_MHz": 24.7}, "Si": {"Vzz_1e21_V_per_m2": -0.74, "asymmetry": 0.0}, "B": {"Vzz_1e21_V_per_m2": 2.57, "asymmetry": 0.17, "isotope": "11B", "quadrupole_coupling_size_MHz": 2.52, "highest_NQR_line_MHz": 1.27}, "O1": {"Vzz_1e21_V_per_m2": 4.26, "asymmetry": 0.0, "isotope": "17O", "quadrupole_coupling_size_MHz": 2.64, "highest_NQR_line_MHz": 0.791}, "O2": {"Vzz_1e21_V_per_m2": -5.95, "asymmetry": 0.41, "isotope": "17O", "quadrupole_coupling_size_MHz": 3.68, "highest_NQR_line_MHz": 1.07}, "O3": {"Vzz_1e21_V_per_m2": 2.91, "asymmetry": 0.51, "isotope": "17O", "quadrupole_coupling_size_MHz": 1.8, "highest_NQR_line_MHz": 0.516}, "O4": {"Vzz_1e21_V_per_m2": -5.59, "asymmetry": 0.45, "isotope": "17O", "quadrupole_coupling_size_MHz": 3.46, "highest_NQR_line_MHz": 1.0}, "Br": {"Vzz_1e21_V_per_m2": -4.66, "asymmetry": 0.0, "Vzz_axis": "along c (towards a neighbouring Br)", "isotope": "79Br", "quadrupole_coupling_size_MHz": 34.8, "highest_NQR_line_MHz": 17.4}}}, "structure": {"cell": {"a": 11.351, "c": 7.354}, "sites": [["Ba", "2b", "1/3", "2/3", 0], ["Ba", "6c", 0.1486, 0.8514, 0.3024], ["Ba", "6c", 0.4739, 0.5261, 0.6449], ["Si", "2b", "1/3", "2/3", 0.4097], ["B", "6c", 0.1853, 0.8147, 0.8497], ["O", "2b", "1/3", "2/3", 0.6313], ["O", "6c", 0.1653, 0.8347, 0.6716], ["O", "6c", 0.4102, 0.5898, 0.3261], ["O", "12d", 0.0934, 0.396, 0.9424], ["Br", "2a", 0, 0, 0.0201]], "relaxed_in": "r²SCAN", "starting_structure": "a measured one from the Crystallography Open Database"}, "ground_state": {"method": "r²SCAN", "program": "dft", "energy_above_hull_meV_per_atom": 4, "magnetic_order": "none"}, "notes_on_the_results": {"notes": ["By Löwdin's projections, Br's p orbital along the axis of Vzz holds 1.82 electrons, and the two across it 1.79 each on average. These counts move charge from anions to cations, so they compare only between sites with like neighbours, and to about 0.03 electron. In our tests an imbalance of under 0.2 electron followed the gradient poorly.", "Where the asymmetry is near 1, Vzz's sign and axis say little."]}, "run_times": {"this_property": ["r²SCAN single point with electric field gradients (50 atoms, 80 k-points): 32 s on 16 vCPUs (AMD EPYC).", "r²SCAN single point (50 atoms, 80 k-points): 44 s on 16 vCPUs (AMD EPYC).", "Together these used 20 vCPU-minutes."]}}